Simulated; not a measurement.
{"film": "organosilicate glass (SiCOH) with one methyl group to each Si", "guest": "Co", "charge": "+1", "method": "Plane-wave PAW DFT in our DFT code, at Γ, in fixed periodic cells with one added atom of the guest. Many starts were proposed by a learned potential, and r²SCAN found every structure here, with a cutoff of 330 eV, coarse grids and a held total spin. Energies are single points at those structures, with a free spin and the program's search for lower electronic states, in r²SCAN, r²SCAN+rVV10 and PBEsol at 570 eV, and in HSE06 and DD-PBE0 at 510 eV. (The cutoffs are smooth, and the program's warnings quote their upper ends, 10% higher.) Another method may prefer another site, spin or path than r²SCAN's. DD-PBE0 is PBE0 with 1/ε∞ of exact exchange, here 0.47. A full shell with a wide gap was tested for a magnetic state only in r²SCAN. There is no spin–orbit coupling, and no thermal or zero-point term. A cell's highest filled and lowest empty Kohn–Sham levels are given where they lie at the guest, shifted for its images, which can put them outside the gap.", "cells": "The film is modelled by 5 periodic cells, with no surface, which were chosen from 12 for a low energy and a wide gap. Each was built from chosen groups, with no dangling bond, by Wooten, Winer and Weaire's bond switching on our own rough springs, at a chosen 1.3 g/cm³, so its chemistry is assumed, and a deposited film has more defects. The learned potential PET-MAD-S 1.6 then relaxed each, with or without a brief anneal, and kept whichever of 70 or more local disturbances lowered it, and r²SCAN+rVV10 relaxed it to zero stress. This record uses 3 of them.", "check_against_measurements": "This film and charge haven't been checked. In the method's main check, which it missed, singly charged ions' barriers in SiO₂ and As₂Se₃ were about a quarter too low. Six looser comparisons were from 56% too low to 31% too high, and four disputed or doubtful measurements were missed by factors of 2 to 9.", "known_errors": "Cells' barriers scatter by a median 21% of their mean. A missed chain leaves a barrier too high, and a missed site too low. Searched twice as hard from another seed, 11 barriers under 2.8 eV moved by a mean of 7% (37% at worst). Higher ones are usually too high: 11 moved by a mean of 12% (39% at worst), mostly downwards. The RPA, at r²SCAN's structures, differed from 113 full shells' barriers by a mean of 4%, and VASP's r²SCAN from 14 barriers by 1%. In cells four times as large, 9 barriers at charge +1 moved by a mean of 1.4%, and 3 other saddles weren't found again. Real films have rarer and deeper traps, and other defects, than a few small cells do.", "film_alone": {"atoms_in_a_cell": {"Si": 22, "C": 22, "O": 33, "H": 66}, "density_g_per_cm3": 1.5, "r²SCAN_permittivity_at_Γ_as_a_median_of_three_cells": {"static": 3.07, "optical": 2.14}, "gap_at_Γ_eV": {"r²SCAN": 6.06, "r²SCAN+rVV10": 5.91, "PBEsol": 5.47, "HSE06": 6.88, "DD-PBE0": 9.55}}, "definitions": "A cell's barrier is the highest top on the lowest chain of hops found that takes the guest from its lowest site to a site at least 10 Å away, and counts from the lowest site. The search, in r²SCAN, pulled the guest from the low sites in many directions, ran elastic bands between some of them, converged the saddles that mattered, and relaxed to both sides of each. The other methods were run only at the first site and r²SCAN's one or two highest tops, so they can miss their own highest. It's that atom's own barrier, with no field and no other defect. The charge is the whole cell's, and the barrier has no correction for its images. The film's strain energy is that of its atoms as they stand, with the guest taken away, over the untouched film. Its lasting change compares the last site with the first, each emptied and relaxed. Two of the film's atoms count as bonded up to 0.33 Å over their covalent radii's sum, unless both are Si, Ge, B or P and they share two or more N, O or C neighbours. A bond is listed as broken or made only if their distance also changes by over 0.5 Å, and a metal's contacts with metals, Si or Ge aren't listed.", "this_charge's_mean_energy_over_the_stablest_at_mid-gap_eV": {"r²SCAN": 0.0, "HSE06": 0.0}, "mean_barrier_eV": {"r²SCAN": 0.91, "r²SCAN+rVV10": 0.92, "PBEsol": 0.78, "HSE06": 0.91, "DD-PBE0": 0.98}, "methods_spread_percent_of_r²SCAN's": 22, "methods_agree_on_the_cells'_order": true, "rates": {"about": "log₁₀ of the rate a second of such a move, from each method's mean barrier, with an assumed prefactor of 10¹³ a second, no field, and the film and the charge unchanged. An error of 0.2 eV is 1.5 powers of ten at 400 °C.", "100 °C": {"r²SCAN": 0.7, "r²SCAN+rVV10": 0.6, "PBEsol": 2.5, "HSE06": 0.7, "DD-PBE0": -0.2, "r²SCAN's_slowest_and_fastest_cells": [-3.3, 4.5]}, "400 °C": {"r²SCAN": 6.2, "r²SCAN+rVV10": 6.1, "PBEsol": 7.2, "HSE06": 6.2, "DD-PBE0": 5.7, "r²SCAN's_slowest_and_fastest_cells": [4.0, 8.3]}}, "by_cell": {"cell 1": {"search": "132 pulls and 7 bands met 96 sites and 19 converged saddles, in 8,109 force calls, of which the last 4,110 gained little or nothing.", "barrier_eV": {"r²SCAN": 1.21, "r²SCAN+rVV10": 1.25, "PBEsol": 1.05, "HSE06": 1.18, "DD-PBE0": 1.28}, "r²SCAN": {"lowest_site": {"film's_bonds_changed": "none", "neighbours_Å": "O 2.09, O 2.14, O 2.28, O 2.33, O 2.43", "guest's_Bader_charge_e": 0.81, "cell's_moment_μB": 2.0, "guest's_Hirshfeld_moment_μB": 1.9, "highest_filled_level": {"over_the_film's_valence_edge_eV": 2.64, "share_on_the_guest": 0.92}, "film's_strain_energy_eV": 0.54, "atoms_within_3.6_Å_of_the_guest_xyz": "O -1.39 -0.11 1.55; O 1.87 0.13 -1.05; O -0.94 -1.26 -1.65; O 0.00 1.74 -1.55; O 0.95 0.63 2.15; Si 1.62 1.59 -1.79; Si -0.52 0.46 2.85; Si -2.52 -0.75 -1.59; Si 3.03 -0.56 -0.09; O 2.38 -1.92 0.51; O -2.48 0.87 -1.68; Si -2.73 -1.10 1.44; O 0.13 -3.15 1.02; O -3.12 -1.15 -0.13; Si -1.52 2.10 -2.11; Si -0.07 -2.38 -2.51; O 1.02 -3.01 -1.48; Si 1.46 -3.20 0.07; O 3.34 0.46 1.14"}, "highest_top": {"distance_from_the_lowest_site_Å": 7.5, "film's_bonds_changed_since_then": "none", "neighbours_Å": "H 1.77, H 1.84, H 2.01, O 2.13", "guest's_Bader_charge_e": 0.8, "cell's_moment_μB": 2.0, "guest's_Hirshfeld_moment_μB": 1.89, "highest_filled_level": {"over_the_film's_valence_edge_eV": 0.9, "share_on_the_guest": 0.86}, "lowest_empty_level": {"over_the_film's_valence_edge_eV": 3.47, "share_on_the_guest": 0.82}, "film's_strain_energy_eV": 0.72, "atoms_within_3.6_Å_of_the_guest_xyz": "H -1.60 0.75 0.08; H 0.85 -1.49 -0.66; H -0.41 -1.83 0.70; C 0.63 -1.99 0.33; O 1.40 1.60 0.09; C -1.64 1.67 -0.59; O 1.75 -0.08 2.02; H -0.94 1.75 2.01; H -1.35 2.53 0.00; Si -0.93 1.66 -2.31; O -0.96 0.12 -2.84; Si 1.96 -1.65 1.60; Si 2.24 1.40 1.52; Si 1.96 1.81 -1.48; H -2.18 -1.12 1.87; H 0.62 -3.03 0.00; O 2.52 0.36 -1.93; O 0.62 2.16 -2.31; H -2.72 1.70 -0.71; H -2.50 0.95 2.27"}, "hops": [{"top_eV": 0.27, "top_is": "the highest point of a pull or a band, as no saddle converged", "neighbours_at_the_top_Å": "O 2.01, O 2.09, O 2.42, O 2.48", "next_site_eV": 0.13, "neighbours_there_Å": "O 2.13, O 2.19, O 2.27, O 2.30, O 2.34", "guest_moves_Å": 1.3, "film's_largest_move_Å": 0.8}, {"top_eV": 0.68, "neighbours_at_the_top_Å": "O 2.17, O 2.21, O 2.22, O 2.27", "next_site_eV": 0.19, "neighbours_there_Å": "H 1.84, O 2.10, O 2.19, O 2.19, O 2.21", "guest_moves_Å": 4.5, "film's_largest_move_Å": 1.3, "lesser_sites_passed": 4}, {"top_eV": 1.21, "top_is": "the highest point of a pull or a band, as no saddle converged", "neighbours_at_the_top_Å": "H 1.77, H 1.84, H 2.01, O 2.13", "next_site_eV": 0.85, "neighbours_there_Å": "H 1.80, H 1.85, O 2.15, O 2.18", "guest_moves_Å": 3.5, "film's_largest_move_Å": 2.4, "lesser_sites_passed": 2}, {"top_eV": 1.07, "neighbours_at_the_top_Å": "H 1.80, O 1.99", "next_site_eV": 0.67, "neighbours_there_Å": "H 1.83, H 1.99, H 2.03, H 2.05, O 2.16, O 2.17", "guest_moves_Å": 2.9, "film's_largest_move_Å": 0.7, "lesser_sites_passed": 2}], "film's_bonds_changed_at_the_end": "none", "lasting_change_in_the_film_eV": 0.0}}, "cell 2": {"search": "175 pulls and 7 bands met 124 sites and 24 converged saddles, in 9,025 force calls, of which the last 4,139 gained little or nothing.", "barrier_eV": {"r²SCAN": 0.63, "r²SCAN+rVV10": 0.62, "PBEsol": 0.57, "HSE06": 0.65, "DD-PBE0": 0.66}, "r²SCAN": {"lowest_site": {"film's_bonds_changed": "none", "neighbours_Å": "H 1.74, H 2.09, O 2.10, O 2.12, O 2.28", "guest's_Bader_charge_e": 0.82, "cell's_moment_μB": 2.0, "guest's_Hirshfeld_moment_μB": 1.89, "highest_filled_level": {"over_the_film's_valence_edge_eV": 1.75, "share_on_the_guest": 0.88}, "lowest_empty_level": {"over_the_film's_valence_edge_eV": 4.44, "share_on_the_guest": 0.85}, "film's_strain_energy_eV": 0.75, "atoms_within_3.6_Å_of_the_guest_xyz": "H -1.10 0.68 1.17; H 1.27 1.47 0.77; O 1.65 -0.99 -0.85; O -0.99 0.52 -1.80; O 0.34 -1.97 1.09; C -2.12 0.59 0.66; H 2.18 0.03 1.37; H -2.48 -0.44 0.75; C 1.91 1.06 1.58; Si -2.28 1.24 -1.06; Si 1.35 -2.47 -0.13; H 1.34 1.10 2.51; H -2.69 1.18 1.37; Si 2.40 -0.32 -2.18; Si -0.39 0.24 -3.32; O 1.21 0.23 -3.15; H -0.68 -0.37 3.41; H 0.98 2.92 -1.80"}, "highest_top": {"distance_from_the_lowest_site_Å": 10.0, "film's_bonds_changed_since_then": "none", "neighbours_Å": "H 1.70, O 2.04, O 2.13", "guest's_Bader_charge_e": 0.8, "cell's_moment_μB": 2.0, "guest's_Hirshfeld_moment_μB": 1.89, "highest_filled_level": {"over_the_film's_valence_edge_eV": 1.36, "share_on_the_guest": 0.86}, "lowest_empty_level": {"over_the_film's_valence_edge_eV": 3.63, "share_on_the_guest": 0.76}, "film's_strain_energy_eV": 0.94, "atoms_within_3.6_Å_of_the_guest_xyz": "H 0.44 -1.17 -1.15; O 0.72 1.88 0.34; O 0.20 -1.00 1.87; C -0.61 -1.43 -1.49; H 2.39 -0.19 -0.47; H -0.90 -0.76 -2.30; Si 1.58 2.10 -1.07; Si -2.01 -1.99 -0.39; C 2.53 0.52 -1.29; O -2.85 -0.77 0.25; Si -0.08 2.54 1.66; Si 0.05 -2.63 1.61; H -0.32 -2.38 -1.96; H 2.28 0.01 -2.22; O 0.19 1.46 2.84; Si 0.81 -0.03 3.10; O 0.49 2.32 -2.25; O -1.38 -2.85 0.84; O -1.66 2.53 1.31; O 1.25 -3.06 0.59"}, "hops": [{"top_eV": 0.36, "top_is": "the highest point of a pull or a band, as no saddle converged", "neighbours_at_the_top_Å": "H 1.87, O 2.08, O 2.10", "next_site_eV": 0.06, "neighbours_there_Å": "H 1.77, O 2.08, O 2.18, O 2.20", "guest_moves_Å": 3.6, "film's_largest_move_Å": 2.4, "lesser_sites_passed": 4}, {"top_eV": 0.26, "neighbours_at_the_top_Å": "H 1.86, O 2.11, O 2.18, O 2.41", "next_site_eV": 0.12, "neighbours_there_Å": "H 1.88, H 1.88, O 2.20, O 2.21, O 2.21", "guest_moves_Å": 2.1, "film's_largest_move_Å": 0.8, "lesser_sites_passed": 1}, {"top_eV": 0.59, "neighbours_at_the_top_Å": "H 1.76, H 1.81, O 2.06, Si 2.57", "next_site_eV": 0.02, "neighbours_there_Å": "H 1.79, O 2.04, O 2.11, O 2.33", "guest_moves_Å": 4.1, "film's_largest_move_Å": 0.5, "lesser_sites_passed": 8}, {"top_eV": 0.35, "neighbours_at_the_top_Å": "H 1.73, H 2.04, O 2.12, O 2.13", "next_site_eV": 0.19, "neighbours_there_Å": "H 1.85, O 2.08, O 2.17, O 2.18", "guest_moves_Å": 2.2, "film's_largest_move_Å": 1.1}, {"top_eV": 0.3, "top_is": "the highest point of a pull or a band, as no saddle converged", "neighbours_at_the_top_Å": "H 1.83, O 2.02, O 2.14, O 2.51", "next_site_eV": 0.15, "neighbours_there_Å": "H 1.96, O 2.17, O 2.21, O 2.21, O 2.46", "guest_moves_Å": 0.3, "film's_largest_move_Å": 1.2}, {"top_eV": 0.63, "neighbours_at_the_top_Å": "H 1.70, O 2.04, O 2.13", "next_site_eV": 0.04, "neighbours_there_Å": "H 1.71, H 1.97, O 2.10, O 2.19, O 2.44", "guest_moves_Å": 3.6, "film's_largest_move_Å": 1.8, "lesser_sites_passed": 1}], "film's_bonds_changed_at_the_end": "none", "lasting_change_in_the_film_eV": 0.0}}, "cell 3": {"search": "235 pulls and 9 bands met 164 sites and 28 converged saddles, in 11,404 force calls, of which the last 3,968 gained little or nothing.", "barrier_eV": {"r²SCAN": 0.89, "r²SCAN+rVV10": 0.9, "PBEsol": 0.72, "HSE06": 0.91, "DD-PBE0": 0.99}, "r²SCAN": {"lowest_site": {"film's_bonds_changed": "none", "neighbours_Å": "O 2.00, O 2.00, O 2.26, O 2.30", "guest's_Bader_charge_e": 0.79, "cell's_moment_μB": 2.0, "guest's_Hirshfeld_moment_μB": 1.91, "highest_filled_level": {"over_the_film's_valence_edge_eV": 2.15, "share_on_the_guest": 0.94}, "lowest_empty_level": {"over_the_film's_valence_edge_eV": 4.6, "share_on_the_guest": 0.84}, "film's_strain_energy_eV": 0.67, "atoms_within_3.6_Å_of_the_guest_xyz": "O 1.72 0.34 0.95; O -1.35 -0.22 -1.46; O 0.70 -1.62 -1.41; O -0.40 1.31 1.84; Si -0.80 -1.67 -2.06; Si 1.21 1.37 2.16; H -1.75 2.41 -0.06; Si 3.10 0.25 0.00; O -2.69 0.17 1.62; Si -2.71 0.73 -1.60; H 2.24 1.17 -2.10; Si -1.83 1.08 2.65; O 3.14 -1.27 -0.56; Si 2.17 -2.37 -1.27; C -2.26 2.42 -1.03; C 2.95 1.50 -1.34; H -1.69 -3.16 -0.35"}, "highest_top": {"distance_from_the_lowest_site_Å": 6.0, "film's_bonds_changed_since_then": "none", "neighbours_Å": "H 1.81, H 1.83, H 1.86, O 2.26", "guest's_Bader_charge_e": 0.79, "cell's_moment_μB": 2.0, "guest's_Hirshfeld_moment_μB": 1.87, "highest_filled_level": {"over_the_film's_valence_edge_eV": 1.08, "share_on_the_guest": 0.87}, "lowest_empty_level": {"over_the_film's_valence_edge_eV": 3.71, "share_on_the_guest": 0.71}, "film's_strain_energy_eV": 0.7, "atoms_within_3.6_Å_of_the_guest_xyz": "H -1.79 0.27 -0.05; H -0.35 0.20 -1.79; H 1.68 0.75 -0.29; C -2.05 -0.40 0.81; O 0.08 -2.18 0.62; C 1.54 1.72 0.26; H 1.18 1.59 1.29; C 0.18 -0.60 -2.37; H -1.80 0.08 1.76; H 1.26 -0.62 -2.19; H -0.25 -1.58 -2.16; Si -1.58 -2.20 0.72; O -0.94 2.95 -0.36; Si 0.66 3.08 -0.70; H -3.14 -0.36 0.75; H 2.59 2.01 0.37; H 2.85 -1.24 1.23; Si 1.35 -3.16 1.06"}, "hops": [{"top_eV": 0.76, "neighbours_at_the_top_Å": "H 1.86, H 1.89, H 1.92, O 2.21, O 2.34, O 2.48", "next_site_eV": 0.57, "neighbours_there_Å": "H 1.84, H 1.88, H 1.88, O 2.16, O 2.24", "guest_moves_Å": 3.5, "film's_largest_move_Å": 1.5, "lesser_sites_passed": 1}, {"top_eV": 0.89, "neighbours_at_the_top_Å": "H 1.81, H 1.83, H 1.86, O 2.26", "next_site_eV": 0.16, "neighbours_there_Å": "H 1.86, H 1.89, O 1.98, O 2.27", "guest_moves_Å": 3.8, "film's_largest_move_Å": 2.1, "lesser_sites_passed": 6}, {"top_eV": 0.71, "top_is": "the highest point of a pull or a band, as no saddle converged", "neighbours_at_the_top_Å": "H 1.74, O 1.97, O 2.28", "next_site_eV": 0.19, "neighbours_there_Å": "H 1.81, O 2.04, O 2.13, O 2.28", "guest_moves_Å": 3.7, "film's_largest_move_Å": 1.2, "lesser_sites_passed": 2}, {"top_eV": 0.71, "neighbours_at_the_top_Å": "H 1.86, H 1.86, O 1.97", "next_site_eV": 0.44, "neighbours_there_Å": "H 1.77, H 1.80, O 2.06, O 2.14", "guest_moves_Å": 2.5, "film's_largest_move_Å": 1.1}, {"top_eV": 0.59, "neighbours_at_the_top_Å": "H 1.85, O 2.08, H 2.11, O 2.17", "next_site_eV": 0.27, "neighbours_there_Å": "O 1.95, O 1.99, O 2.29", "guest_moves_Å": 2.5, "film's_largest_move_Å": 2.0, "lesser_sites_passed": 3}, {"top_eV": 0.43, "neighbours_at_the_top_Å": "O 2.00, O 2.16, O 2.28, O 2.40", "next_site_eV": 0.39, "neighbours_there_Å": "H 1.82, O 2.02, O 2.29, O 2.31, O 2.38, Si 2.43", "guest_moves_Å": 0.7, "film's_largest_move_Å": 1.4}], "film's_bonds_changed_at_the_end": "none", "lasting_change_in_the_film_eV": 0.0}}}, "doubts": ["Some of these results are doubtful; see the notes after them."], "notes_on_the_results": {"doubts": ["The highest top in cell 1 is the highest point of a pull or a band, as no saddle converged, so it's rough, and more often too high than too low."]}, "run_times": ["further relaxations at one charge, in r²SCAN at the searches' cutoff, in our DFT code, 3 runs (144 atoms): 2,612 to 4,694 s each on 16 vCPUs (AMD EPYC 9755, Intel Xeon).", "a stretch of the search for hops, in r²SCAN at the searches' cutoff, in our DFT code, 9 runs (144 atoms): 7,789 to 9,506 s each on 16 vCPUs (AMD EPYC, Intel Xeon, Intel Xeon 6975P-C).", "a stretch of the search for hops, in r²SCAN at the searches' cutoff, in our DFT code, 3 runs (144 atoms): 858 to 2,190 s each on one H100.", "single points in r²SCAN, with the search for lower states, in our DFT code, 9 runs (143 to 144 atoms): 114 to 2,842 s each on 8 vCPUs (AMD EPYC, Intel Xeon).", "single points in r²SCAN, then r²SCAN+rVV10, then PBEsol, with the search for lower states, in our DFT code, 9 runs (144 atoms): 164 to 759 s each on 8 vCPUs (AMD EPYC, Intel Xeon).", "single points in HSE06, then DD-PBE0, with the search for lower states, in our DFT code, 9 runs (144 atoms): 35 to 62 s each on one H100.", "relaxations of the film with the guest taken out, in r²SCAN at the searches' cutoff, in our DFT code, 3 runs (143 atoms): 553 to 646 s each on 4 vCPUs (Intel Xeon)."]}